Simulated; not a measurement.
{"formula": "LiNbO2", "space_group": "R3m", "property": "point defect", "of": {"defect": "N on O's site", "site": ["O", "3a", 0, 0, 0.5889]}, "method": {"name": "r²SCAN supercell at one k-point, searched from several starting structures in PBEsol, corrected for its size, and set against HSE06's band edges", "program": "VASP 6.6.1, with our DFT code for the band edges and the permittivity, and pydefect 0.10.1 for the correction", "known_error": "Twenty-four acceptors' levels were 0.26 eV from measured ones on average, and mostly too deep; formation energies were 0.5 eV off for Schottky and Frenkel pairs, nearly all in halides, and a like calculation of neutral oxygen vacancies was 0.8 eV off."}, "notes": ["Charges from +1 to −1 were calculated, in a supercell of 80 atoms whose images lie 9.9 Å apart. There, at one mean-value k-point, away from Γ, VASP relaxed nine defect structures with PBEsol, and then, with r²SCAN, the best at each charge that the defect held. A relaxation stops, often at its first step in the second functional, once it is predicted to gain under 4 meV more in the first or 8 meV in the second, and that gain is counted. One that runs out of steps may have up to 50 meV left. The size correction (after Kumagai and Oba) uses a static permittivity of 8.3 to 18.1 by axis. Of two sites it is on the one that is lowest at a charge of −1, by 0.07 eV in PBEsol. Its other charges were started only there, and on another site its levels may differ.", "Only the nearest neighbours are listed, so longer bonds may be left out. In such a compound of Nb, HSE06's gap may be too wide as well as too narrow, and the levels' depths err with it. The edges' error also passes into the formation energies of charged states, and of those with a shallow or localised carrier.", "The remaining notes are on the crystal's structure and ground state.", "The gap in r²SCAN is typically 20 to 30% too narrow, by our tests."], "values": {"host_band_gap_eV": 2.45, "stable_charges": [0, -1], "transition_levels": [{"charges": "0/-1", "above_valence_band_eV": 0.05, "below_conduction_band_eV": 2.4, "kind": "shallow acceptor"}], "formation_energy_with_fermi_level_at_valence_band_top_eV": {"0": 1.26, "-1": 1.3}, "formation_energy_with_fermi_level_in_mid_gap_eV": 0.08, "growth_for_these_energies": {"favours_the_defect": "most", "chemical_potentials_from_elements_at_0_K_eV": {"N": -2.17, "O": -4.48}, "in_equilibrium_with": ["solid Li₃NbO₄ from the Materials Project", "solid NbN from the Materials Project"]}}, "structure": {"cell": {"a": 2.896, "c": 15.904}, "sites": [["Li", "3a", 0, 0, 0], ["Nb", "3a", 0, 0, 0.1717], ["O", "3a", 0, 0, 0.4216], ["O", "3a", 0, 0, 0.5889]], "relaxed_in": "r²SCAN", "starting_structure": "a calculated one from the Alexandria database"}, "ground_state": {"method": "r²SCAN", "program": "our DFT code", "energy_above_hull_meV_per_atom": 26, "magnetic_order": "none"}, "notes_on_the_results": {"notes": ["Aligned by the mean electrostatic potential, HSE06's valence-band top lies 0.32 eV below r²SCAN's, and its conduction-band bottom 0.29 eV above r²SCAN's, whose gap is 1.83 eV with the supercell's settings. Unless it is said below, a deep level stays put while those edges move, so its depth changes by that edge's shift.", "The level (0/−1) is shallow: no deeper state of its hole was found by a search that began in PBEsol, and a hydrogen-like model with a calculated band mass of 0.68 free-electron masses binds it by roughly 0.047 eV.", "At a charge of −1, it has 3 Li at 2.05 Å and 3 Nb at 2.10 Å, where O had 3 Li at 2.08 Å and 3 Nb at 2.14 Å.", "N₂ and O₂ are taken as no richer than at 1000 K and 1 bar, and all else is at 0 K. With the Fermi level less than 1.14 eV below the conduction-band bottom its energy is below zero, so it would form until it had pushed the Fermi level back.", "The remaining notes are on the crystal's structure and ground state.", "The crystal lies 26 meV per atom above another structure of this formula, a measured one (COD 1008671) in space group P6_3/mmc."]}, "run_times": {"this_property": ["Our DFT code, r²SCAN single point (4 atoms, 256 k-points): 6 s on 4 vCPUs (AMD EPYC).", "Our DFT code, HSE06 single point with band energies (4 atoms, 256 k-points, bands at 2 k-points): 16 s on 16 vCPUs (AMD EPYC).", "Our DFT code, r²SCAN single point with band energies (4 atoms, 500 k-points, bands at 4 k-points): 5 s on 4 vCPUs (AMD EPYC).", "Our DFT code, r²SCAN DFPT Γ-point phonons, permittivity and Born charges with their ground state (4 atoms, 400 k-points, further k-points of its own for the field's response): 21 s on 4 vCPUs (AMD EPYC).", "pydefect, finite-size charge corrections, 8 runs: 2 to 3 s each on 4 vCPUs (AMD EPYC), summing to 17 s.", "Its runs, timed or not, include those on the perfect crystal, and any on an element, but not those behind its hull of competing phases."]}}